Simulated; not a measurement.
{"material": "amorphous Nb₀.₆Si₀.₄O₂.₃ on GaN", "family": "amorphous insulators on GaN and silicon carbide", "design": {"channel": "GaN", "host": "Nb", "guest": "Si", "share": 0.4, "nitrogen": 0}, "what": "one cell of amorphous Nb₀.₆Si₀.₄O₂.₃", "formula": "Nb18O69Si12", "method": "Quenched from the melt with the learned potential PET-MAD, which also gave the vibrations, and relaxed with its cell in r²SCAN (our DFT code). The gap with vibrations is from one snapshot, so its difference from the gap at rest is noisy. A gap is at Γ. It passes over one filled level for every 20 anions, and up to as many empty ones that are spread over fewer than ten atoms. The number of empty levels that are passed over is 0 in r²SCAN, 0 in HSE06, and in dielectric-dependent PBE0 0 at rest and 2 in the snapshot. So those four gaps may not all end on the same level. With no empty level passed over in each, and the same filled ones, the gaps would be 3.51, 4.57, 5.86 and 5.56 eV. Our DFT code is version 0.2.0, and VASP is version 6.6.1, in our patched build r10. PET-MAD gives forces in two ways, as the gradient of its energy and by a quicker direct prediction, which needn't agree with it. This cell was quenched with the gradient, and the glasses in the method's own check against measurements with the direct forces. The optical permittivity is from r²SCAN in VASP.", "check_against_measurements": {"summary": "Barriers for holes were compared with 18 photoemission values from three groups, mostly of simple oxides on GaN. A change of insulator within one group's values was 0.63 eV off, against 1.03 eV for predicting no change, but among the metal oxides alone it was hardly better than predicting no change. Barriers for electrons failed the same check (1.6 eV off, no better than no change), and oxynitrides, the interface's own dipole and the other properties are unchecked.", "properties": {"barrier for holes": {"bar": "missed, with an error in a change of 0.63 eV, where 0.5 was allowed and predicting no change gives 1.03", "least_change_taken_as_resolved": "0.65 eV"}}, "failed": {"barrier for electrons": "an error in a change of 1.63 eV, against a bar of 0.50 and 1.60 for predicting no change"}}, "known_limit": "Against 12 measured cases on GaN and SiC, ten of this method's conduction edges were within about 0.8 eV, as often high as low. MgO's was about 3 eV too low, and that of an oxide of Al and Ti 1.5 eV too high. So a change in the barrier for electrons between insulators was no better than predicting none.", "caveats": ["By our own rule, a cell is partly crystallised if its cations' strongest Bragg peak is over half a perfect crystal's. Glassy ones have 0.15 to 0.4 of it, and some lie between.", "The hybrid's gaps of these glasses can miss those of real films by about 2 eV either way. Silica's is 9.9 eV against a measured 8.9 (Afanas'ev and Stesmans, 2000), and MgO's barriers on GaN are 2.3 eV for holes and 0.1 for electrons, against a measured 1.2 and 2.8 (Supardan and colleagues, 2019)."], "quench_ps": 13.8, "partly_crystallised": false, "density_g_cm3": 3.247, "optical_permittivity_zz": 3.263, "gap_ev": {"r2scan": 3.509, "hse06": 4.567, "dielectric_dependent_pbe0": 5.859, "dielectric_dependent_pbe0_with_vibrations": 5.772}, "cations": {"Nb": {"anions_around": 5.278, "median_bond_angstrom": 1.938}, "Si": {"anions_around": 4.0, "median_bond_angstrom": 1.619}}, "largest_force_left_ev_angstrom": 0.07, "structure_from_learned_potential": {"lattice_angstrom": [[11.876, 0.0, 0.0], [0.0, 11.876, 0.0], [0.0, 0.0, 11.876]], "sites_fractional": [["O", 0.0962, 0.769, 0.9788], ["Si", 0.1169, 0.7504, 0.1143], ["O", 0.8412, 0.6555, 0.3272], ["O", 0.7665, 0.5015, 0.1802], ["Si", 0.6155, 0.223, 0.0311], ["O", 0.9511, 0.1072, 0.6861], ["O", 0.8841, 0.3623, 0.3441], ["Si", 0.9731, 0.4205, 0.6648], ["O", 0.5629, 0.9235, 0.5455], ["O", 0.635, 0.5489, 0.6875], ["Nb", 0.485, 0.9218, 0.2557], ["O", 0.3707, 0.4598, 0.093], ["O", 0.2606, 0.4914, 0.7098], ["O", 0.5157, 0.0917, 0.6753], ["O", 0.3615, 0.113, 0.8742], ["Nb", 0.8687, 0.7796, 0.4349], ["Nb", 0.5926, 0.7877, 0.0004], ["Nb", 0.3356, 0.5497, 0.5724], ["O", 0.6914, 0.3315, 0.0575], ["Nb", 0.2055, 0.1362, 0.9268], ["O", 0.3087, 0.3598, 0.2955], ["O", 0.1064, 0.3495, 0.3827], ["O", 0.2347, 0.2862, 0.8508], ["Nb", 0.8032, 0.4302, 0.9971], ["O", 0.2388, 0.6873, 0.1263], ["O", 0.6412, 0.3483, 0.3156], ["O", 0.8982, 0.5524, 0.0293], ["O", 0.3959, 0.6669, 0.6786], ["O", 0.1332, 0.0657, 0.2553], ["O", 0.5847, 0.2188, 0.8947], ["O", 0.4867, 0.523, 0.5189], ["O", 0.8158, 0.1224, 0.8711], ["Nb", 0.3656, 0.6105, 0.0601], ["O", 0.7586, 0.7384, 0.0986], ["O", 0.6095, 0.7068, 0.5436], ["O", 0.467, 0.8293, 0.9217], ["O", 0.7254, 0.8422, 0.4201], ["O", 0.6275, 0.68, 0.8806], ["O", 0.5139, 0.8048, 0.3641], ["O", 0.5065, 0.6725, 0.091], ["Si", 0.9819, 0.3384, 0.4359], ["Nb", 0.4693, 0.1883, 0.7913], ["Nb", 0.3686, 0.7661, 0.7937], ["O", 0.9795, 0.5461, 0.7175], ["O", 0.8059, 0.6725, 0.758], ["O", 0.3262, 0.9361, 0.2247], ["Si", 0.2523, 0.0459, 0.1912], ["O", 0.0809, 0.3411, 0.6958], ["Nb", 0.0692, 0.8651, 0.8582], ["Si", 0.239, 0.3244, 0.4071], ["O", 0.4223, 0.3181, 0.729], ["O", 0.244, 0.2604, 0.0536], ["O", 0.1558, 0.0001, 0.8476], ["O", 0.8935, 0.0027, 0.1271], ["O", 0.0524, 0.1819, 0.8966], ["O", 0.8967, 0.3274, 0.9397], ["O", 0.1074, 0.8738, 0.1674], ["Si", 0.6079, 0.5709, 0.5554], ["Nb", 0.354, 0.2949, 0.1516], ["O", 0.3596, 0.0173, 0.5316], ["O", 0.9651, 0.2189, 0.4972], ["O", 0.9077, 0.6898, 0.5605], ["Nb", 0.8041, 0.0119, 0.9891], ["O", 0.5683, 0.8895, 0.124], ["O", 0.4174, 0.8964, 0.7109], ["O", 0.3528, 0.6341, 0.9102], ["O", 0.9634, 0.4362, 0.5308], ["Nb", 0.7458, 0.444, 0.3342], ["O", 0.7299, 0.4891, 0.8719], ["O", 0.5409, 0.0422, 0.31], ["O", 0.6895, 0.1095, 0.0547], ["O", 0.2555, 0.6289, 0.4829], ["O", 0.9436, 0.0537, 0.3665], ["O", 0.7075, 0.9014, 0.9458], ["Si", 0.6979, 0.5997, 0.7968], ["O", 0.001, 0.7739, 0.7448], ["Nb", 0.9277, 0.2122, 0.8056], ["O", 0.9405, 0.9367, 0.9145], ["Si", 0.5991, 0.8183, 0.4692], ["O", 0.2603, 0.178, 0.6504], ["O", 0.3344, 0.1503, 0.2185], ["O", 0.2558, 0.1904, 0.4308], ["O", 0.2218, 0.7959, 0.7957], ["O", 0.0147, 0.6777, 0.1655], ["Si", 0.2557, 0.1057, 0.536], ["Nb", 0.9997, 0.9762, 0.2435], ["Si", 0.4619, 0.9801, 0.6148], ["Nb", 0.9811, 0.0598, 0.5306], ["O", 0.2211, 0.0463, 0.0569], ["Nb", 0.8565, 0.643, 0.1609], ["O", 0.9652, 0.8411, 0.3281], ["O", 0.7029, 0.5188, 0.4722], ["O", 0.2783, 0.3878, 0.5239], ["O", 0.8748, 0.3391, 0.7176], ["O", 0.1365, 0.034, 0.5324], ["Nb", 0.2444, 0.336, 0.7075], ["O", 0.9148, 0.9175, 0.532], ["Si", 0.9265, 0.6706, 0.6955], ["O", 0.4966, 0.243, 0.0941]]}, "structure_after_r2scan": {"lattice_angstrom": [[11.423, 0.158, -0.313], [0.158, 11.777, -0.307], [-0.313, -0.307, 11.853]], "sites_fractional": [["O", 0.0997, 0.7744, 0.992], ["Si", 0.1352, 0.746, 0.1231], ["O", 0.8315, 0.6312, 0.3292], ["O", 0.8203, 0.4986, 0.1672], ["Si", 0.6163, 0.2414, 0.0329], ["O", 0.94, 0.0969, 0.669], ["O", 0.8679, 0.3359, 0.3331], ["Si", 0.96, 0.4124, 0.6515], ["O", 0.5822, 0.9137, 0.5835], ["O", 0.6266, 0.5419, 0.6829], ["Nb", 0.4839, 0.9352, 0.2747], ["O", 0.3739, 0.4555, 0.1017], ["O", 0.2456, 0.5074, 0.7075], ["O", 0.5155, 0.095, 0.706], ["O", 0.3607, 0.0967, 0.8801], ["Nb", 0.8696, 0.7726, 0.4315], ["Nb", 0.5964, 0.7944, 0.0203], ["Nb", 0.3297, 0.5545, 0.5704], ["O", 0.7012, 0.3471, 0.0507], ["Nb", 0.2138, 0.1334, 0.9304], ["O", 0.3202, 0.3612, 0.3093], ["O", 0.1056, 0.3315, 0.3635], ["O", 0.2772, 0.2887, 0.8454], ["Nb", 0.8102, 0.4501, 0.9933], ["O", 0.2692, 0.6963, 0.1302], ["O", 0.625, 0.4316, 0.2678], ["O", 0.9013, 0.5816, 0.0112], ["O", 0.4028, 0.6638, 0.6784], ["O", 0.1121, 0.0695, 0.2562], ["O", 0.5514, 0.2502, 0.906], ["O", 0.4779, 0.517, 0.5037], ["O", 0.8136, 0.1281, 0.8572], ["Nb", 0.3872, 0.6034, 0.0602], ["O", 0.7594, 0.7403, 0.0963], ["O", 0.6128, 0.6942, 0.5347], ["O", 0.4455, 0.8286, 0.964], ["O", 0.725, 0.8442, 0.4329], ["O", 0.5864, 0.7022, 0.8567], ["O", 0.5026, 0.82, 0.3825], ["O", 0.5383, 0.6576, 0.0915], ["Si", 0.9806, 0.3216, 0.4196], ["Nb", 0.4388, 0.2114, 0.7928], ["Nb", 0.3898, 0.7574, 0.8104], ["O", 0.9585, 0.538, 0.7114], ["O", 0.7899, 0.6814, 0.7639], ["O", 0.3213, 0.9463, 0.2327], ["Si", 0.2357, 0.0516, 0.1943], ["O", 0.0747, 0.3379, 0.6985], ["Nb", 0.0762, 0.8556, 0.8604], ["Si", 0.2428, 0.3152, 0.4069], ["O", 0.4245, 0.3382, 0.707], ["O", 0.2464, 0.26, 0.0475], ["O", 0.1497, 0.9902, 0.8431], ["O", 0.8867, 0.0034, 0.1164], ["O", 0.0635, 0.1908, 0.8713], ["O", 0.8999, 0.3446, 0.9152], ["O", 0.1122, 0.8633, 0.1945], ["Si", 0.6062, 0.5583, 0.5485], ["Nb", 0.3587, 0.299, 0.1602], ["O", 0.3743, 0.0055, 0.5461], ["O", 0.9832, 0.2044, 0.4841], ["O", 0.8816, 0.683, 0.5604], ["Nb", 0.801, 0.0136, 0.9711], ["O", 0.5771, 0.8943, 0.1484], ["O", 0.4293, 0.8914, 0.7361], ["O", 0.368, 0.6122, 0.9101], ["O", 0.9663, 0.4239, 0.517], ["Nb", 0.7595, 0.4657, 0.326], ["O", 0.7073, 0.5134, 0.8846], ["O", 0.5382, 0.0568, 0.3383], ["O", 0.6905, 0.1229, 0.039], ["O", 0.241, 0.6336, 0.4827], ["O", 0.918, 0.0306, 0.3663], ["O", 0.693, 0.9034, 0.9424], ["Si", 0.6756, 0.6121, 0.7953], ["O", 0.9999, 0.7627, 0.7427], ["Nb", 0.921, 0.2179, 0.7942], ["O", 0.9329, 0.9323, 0.9053], ["Si", 0.5997, 0.8165, 0.4861], ["O", 0.2764, 0.1787, 0.6584], ["O", 0.3214, 0.1573, 0.2191], ["O", 0.2725, 0.1836, 0.4369], ["O", 0.2342, 0.7822, 0.8125], ["O", 0.0466, 0.6558, 0.1676], ["Si", 0.2716, 0.1024, 0.5422], ["Nb", 0.9833, 0.9645, 0.2396], ["Si", 0.4735, 0.975, 0.6451], ["Nb", 0.988, 0.0505, 0.5258], ["O", 0.2031, 0.0436, 0.0581], ["Nb", 0.8778, 0.6546, 0.1633], ["O", 0.9169, 0.8133, 0.2803], ["O", 0.7116, 0.4992, 0.4788], ["O", 0.2643, 0.3879, 0.5278], ["O", 0.8585, 0.3294, 0.6896], ["O", 0.1491, 0.0322, 0.5306], ["Nb", 0.2444, 0.3529, 0.7045], ["O", 0.9602, 0.8858, 0.5109], ["Si", 0.9084, 0.6669, 0.6956], ["O", 0.5094, 0.2481, 0.1189]]}, "run_times": ["r²SCAN and HSE06 on the channel's crystal in our DFT code (4 atoms): 11 s on 16 vCPUs (Intel Xeon).", "melt and quench of the insulator on the channel with PET-MAD, 10 runs (286 atoms): 634 to 1,940 s each on 16 vCPUs (AMD EPYC, Intel Xeon).", "r²SCAN relaxation of the stack in our DFT code, 10 runs (376 atoms): 416 to 824 s each on 16 vCPUs (AMD EPYC, Intel Xeon).", "melt, quench and vibrations of the glass with PET-MAD, on its energy's gradient, 6 runs (99 atoms): 3,130 to 3,443 s each on 4 vCPUs (AMD EPYC).", "r²SCAN relaxation of the glass in our DFT code, 6 runs (99 atoms): 164 to 548 s each on 16 vCPUs (AMD EPYC, Intel Xeon).", "levels of the glass in our DFT code, once with HSE06 and twice with dielectric-dependent PBE0, 6 runs (99 atoms): 202 to 544 s each on 16 vCPUs (AMD EPYC, Intel Xeon)."]}